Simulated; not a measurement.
{"formula": "ScMgAgAl", "space_group": "F-43m", "property": "Bader charges", "method": {"name": "r²SCAN, with Bader's analysis of the density", "program": "our DFT code", "known_error": "In our tests on over 100 crystals, our DFT code's and VASP's mean charges of an element differed by 0.01 e in the median, and by about 0.3 e at most, in perchlorates, where our DFT code's match a calculation with all the electrons."}, "notes": ["A Bader charge is not an oxidation state: in a salt it's usually smaller, and in an alloy it also counts how the atoms share the space.", "Our own script averages the atoms' charges, and gives any maximum of the density on a bond between two like atoms of a non-metal or metalloid to those atoms.", "Electrons between the atoms, as in an electride, count as an atom's unless the density has a maximum there."], "values": {"mean_charges_e": {"Sc": 1.4, "Mg": 1.55, "Ag": -1.58, "Al": -1.37}, "mean_basin_volumes_Å3": {"Sc": 12.4, "Mg": 6.2, "Ag": 28.5, "Al": 28.5}}, "structure": {"cell": {"a": 6.712}, "sites": [["Sc", "4a", 0, 0, 0], ["Mg", "4b", 0.5, 0.5, 0.5], ["Ag", "4c", 0.25, 0.25, 0.25], ["Al", "4d", 0.75, 0.75, 0.75]], "relaxed_in": "r²SCAN", "starting_structure": "a calculated one from the Alexandria database"}, "ground_state": {"method": "r²SCAN", "program": "our DFT code", "energy_above_hull_meV_per_atom": 64, "magnetic_order": "none"}, "run_times": {"this_property": ["Our DFT code, r²SCAN single point with Bader charges (4 atoms, 14×14×14 k-mesh): 11 s on 4 vCPUs (AMD EPYC)."]}}